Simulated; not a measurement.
{"formula": "HfTaN", "space_group": "P4/nmm", "property": "surface energy and work function", "of": {"face": "(1 0 1)", "termination": "Hf, with Ta at 0.72 Å beneath it as cut"}, "method": {"name": "r²SCAN on a slab", "program": "dft", "known_error": "In our r²SCAN tests, work functions were 0.2 eV too low on average and up to 0.7 (37 faces of 16 crystals), and five elements' mean surface energies within 21% of measurement; compounds' are untested."}, "notes": ["The surface stress is rough: in our test on one face of a metal, it went from 0.8 to 1.9 N/m with the mesh and the thickness.", "The cut breaks 21.6 Hf–Ta (3.10 to 3.40 Å), 14.4 Hf–Hf (3.28 to 3.30 Å), 14.4 Hf–N (2.34 Å) and 14.4 Ta–Ta (2.70 to 3.30 Å) bonds per nm², for the two new faces together.", "The slab is bare and stoichiometric. A learned potential (PET-OMat) chose its cut and starting positions, from which r²SCAN relaxed it. A reconstruction may have been missed, and no other thickness was tried.", "The values leave out spin–orbit coupling."], "structure": {"origin_choice": 2, "cell": {"a": 3.303, "c": 7.74}, "sites": [["Hf", "2c", 0.25, 0.25, 0.1488], ["Ta", "2c", 0.25, 0.25, 0.5876], ["N", "2c", 0.25, 0.25, 0.8664]], "relaxed_in": "r²SCAN", "starting_structure": "a calculated one, made by putting other elements into a structure from the Materials Project or the Crystallography Open Database and relaxing it with the learned potential PET-OMat", "slab": {"atoms": 30, "thickness_A": 15.2, "surface_cell": {"a": 3.3, "b": 8.42, "gamma": 90.0}}}, "values": {"surface_energy_J_per_m2": 2.75, "work_function_eV": 4.2, "tensile_surface_stress_averaged_over_directions_N_per_m": 3.0, "outer_atoms_move_out_from_slab_middle_A": {"Hf": -0.26}}, "ground_state": {"method": "r²SCAN", "program": "dft", "energy_above_hull_meV_per_atom": 48, "magnetic_order": "none"}, "run_times": {"this_property": ["The learned potential PET-OMat, first guess at the structure, which DFT may not use (6 atoms): 7 s on 4 vCPUs (Intel Xeon).", "The learned potential PET-OMat, screening and relaxations of candidate slabs, 3 runs (at most 112 atoms): from 31 s (1 face) to 96 s (14 faces) on 16 vCPUs (Intel Xeon), summing to 2.7 min.", "r²SCAN relaxation in a fixed cell (12 atoms, 121 k-points, cell with vacuum, 5 steps): 7 s on 16 vCPUs (AMD EPYC).", "r²SCAN single point, 3 runs: from 26 s (12 atoms, 289 k-points, cell with vacuum) to 39 s (6 atoms, 2,618 k-points) on 4 vCPUs, summing to 1.7 min.", "r²SCAN relaxation in a fixed cell, 3 runs (cell with vacuum): from 41 s (30 atoms, 55 k-points, 5 steps) to 3.8 min (60 atoms, 30 k-points, 7 steps) on 16 vCPUs, summing to 5.3 min.", "r²SCAN single point, 4 runs: from 16 s (12 atoms, 1,260 k-points) to 87 s (60 atoms, 63 k-points, cell with vacuum) on 16 vCPUs, summing to 3.5 min.", "r²SCAN single point (6 atoms, 2,380 k-points): 38 s on 4 vCPUs (Intel Xeon).", "Together these used 3.3 vCPU-hours.", "These runs were for 4 cuts of its faces together."]}}